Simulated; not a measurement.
{"formula": "TiPdPtGa", "space_group": "I-4m2", "property": "orbital make-up of the electronic states", "method": {"name": "r²SCAN, with Löwdin's projections of the states", "program": "our DFT code", "known_error": "In our tests on 61 crystals, our DFT code and VASP agreed within 0.05 eV on a centre and 1 point on a share nine times in ten, but another choice of orbitals often changes a share by 10 to 60% of itself, and typically moves a centre by 0.1 eV, or by 0.3 for an early metal's d and 0.7 for a metal's p."}, "notes": ["Our DFT code projects the states on free atoms' orbitals, made orthogonal by Löwdin's method, and our own script averages over energy, so counts and shares are approximate.", "A shell's centre is the mean energy of the middle 80% of its filled states, over all its element's atoms, and its marks are the means around their 10% and 90% points. Its count includes its share of the bonds, so a formally empty shell has one too.", "Energies are from the Fermi level, and states are counted down to −12 eV, or −17 for Ti 3d, Ga 4s and Ga 4p. A shell may have gaps between its marks, so its centre is a mean and needn't be a level. Weight in a distant band can pull a mark far out, and the centre too.", "Densities of states are of both spins, and are converged to about 5%, except beside narrow peaks and in dips. Those at the Fermi level are averaged over about 0.1 eV, so beside a steep edge they take in its tail.", "The rest of the states lies in shells that aren't named, such as most elements' outer s, or in no orbital, as between the atoms. Most metals' empty p shells aren't projected on, so their neighbours' counts and shares take in part of that weight.", "These states are calculated without spin–orbit coupling, which would split Pt 5d.", "The remaining notes are on the crystal's structure and ground state.", "r²SCAN can give a metal moments that are too large, or that the real one lacks, and can choose the wrong order."], "values": {"filled_shells": {"Ti 3d": {"electrons_per_atom": 2.8, "centre_eV": -2.53, "lower_mark_eV": -5.8, "upper_mark_eV": -0.3}, "Pd 4d": {"electrons_per_atom": 9.2, "centre_eV": -3.99, "lower_mark_eV": -5.8, "upper_mark_eV": -2.3}, "Pt 5d": {"electrons_per_atom": 8.9, "centre_eV": -4.24, "lower_mark_eV": -5.8, "upper_mark_eV": -2.4}, "Ga 4s": {"electrons_per_atom": 1.2, "centre_eV": -7.54, "lower_mark_eV": -9.5, "upper_mark_eV": -2.3}, "Ga 4p": {"electrons_per_atom": 2.5, "centre_eV": -3.93, "lower_mark_eV": -6.7, "upper_mark_eV": -0.7}}, "states_at_the_fermi_level_per_eV_per_atom": 0.31, "mean_states_per_eV_per_atom_in_ranges_from_the_fermi_level": {"−1.5 to 0 eV": 0.43, "−0.3 to 0 eV": 0.46, "0 to 0.3 eV": 0.5, "0 to 1.5 eV": 0.86}, "shares_at_the_fermi_level_percent": {"Ti 3d": 41, "Pd 4d": 19, "Pt 5d": 16, "Ga 4p": 15, "Ga 4s": 1, "the rest": 8}, "states_at_the_fermi_level_per_eV_per_atom_of_its_element": {"Ti 3d": 0.51, "Pd 4d": 0.24, "Pt 5d": 0.19, "Ga 4s": 0.007, "Ga 4p": 0.19}}, "structure": {"cell": {"a": 4.025, "c": 7.368}, "sites": [["Ti", "2a", 0, 0, 0], ["Pd", "2c", 0, 0.5, 0.25], ["Pt", "2d", 0, 0.5, 0.75], ["Ga", "2b", 0, 0, 0.5]], "relaxed_in": "r²SCAN", "starting_structure": "a calculated one from the Alexandria database"}, "ground_state": {"method": "r²SCAN", "program": "our DFT code", "energy_above_hull_meV_per_atom": 42, "magnetic_order": "ferromagnetic"}, "notes_on_the_results": {"notes": ["Within 1.5 eV of the Fermi level the density of states, per eV and atom and averaged over about 0.1 eV, is highest (1.24) at +1.00 eV. Within 1.5 eV of the Fermi level it is lowest (0.31) at the Fermi level."]}, "run_times": {"this_property": ["Our DFT code, r²SCAN single point with density of states (4 atoms, 10×10×10 k-mesh, 19×19×19 k-mesh for the density of states, spin-polarised): 41 s on 16 vCPUs (AMD EPYC)."]}}